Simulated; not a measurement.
{"formula": "CuZnCl4", "space_group": "P-1", "property": "magnetic ground state among collinear orders", "method": {"name": "r²SCAN+rVV10", "program": "dft", "known_error": "On insulators without a U in our tests, it told rightly whether a magnet has a net moment or is an antiferromagnet in 124 of 135, missed measured ordered moments by 0.4 μB on average, and gave an order to 9 of 22 that really have none. Its competing phases and elements may have used any of our builds. Put on one zero, their energies agreed within 0.13 meV per atom in nine of ten, but about one magnetic run in fifty ended in another state."}, "notes": ["The moments are spins alone, and a site's is that within a sphere whose radius is about 0.4 of its atom's shortest bond.", "A label such as Cl1 counts that element's sites, in the structure's order.", "Without a U, the gap in r²SCAN+rVV10 of a compound with moments on an open d shell can be several times too narrow."], "caution": "Some of these results are doubtful; see the notes after them.", "values": {"magnetic_order": "antiferromagnetic", "kind_of_order_is_decided_in_this_method": true, "net_moment_μB_per_formula_unit": 0.0, "site_moments_μB": {"Cu": [0.58, -0.58], "Cl1": [0.08, -0.08], "Cl2": [0.08, -0.08]}, "list_of_orders": [{"order": "the ground state's order (spins opposed in all of the Cu–Cu pairs at 3.63 Å, none at 6.02 Å and none at 6.62 Å)", "energy_meV_per_magnetic_atom": -7.8}, {"order": "spins opposed in none of the Cu–Cu pairs at 3.63 Å, all at 6.02 Å and none at 6.62 Å", "energy_meV_per_magnetic_atom": -7.5}, {"order": "spins opposed in half of the Cu–Cu pairs at 3.63 Å, half at 6.02 Å and all at 6.62 Å", "energy_meV_per_magnetic_atom": -6.8}, {"order": "spins opposed in all of the Cu–Cu pairs at 3.63 Å, none at 6.02 Å and all at 6.62 Å", "energy_meV_per_magnetic_atom": -6.8}, {"order": "parallel spins", "energy_meV_per_magnetic_atom": 0}]}, "structure": {"cell": {"a": 3.631, "b": 6.012, "c": 6.702, "alpha": 112.91, "beta": 106.93, "gamma": 94.13}, "sites": [["Cu", "1a", 0, 0, 0], ["Zn", "1e", 0.5, 0.5, 0], ["Cl", "2i", 0.128, 0.7903, 0.2297], ["Cl", "2i", 0.4302, 0.7104, 0.7617]], "relaxed_in": "r²SCAN+rVV10", "starting_structure": "a calculated one from the Alexandria database"}, "ground_state": {"method": "r²SCAN+rVV10", "program": "dft", "energy_above_hull_meV_per_atom": 22}, "notes_on_the_results": {"notes": ["By their coarse meshes of k-points, the list's energies can be several meV off.", "Spins are opposed in all of the Cu–Cu pairs at 3.63 Å. The spins form alternating (1 0 −1) layers, 3.5 Å apart.", "This is the lowest state found from 14 collinear starts. The list's distances and energies, per Cu, are from rougher runs with fewer k-points, on the structure relaxed from parallel spins. With the two compared states relaxed and with the full k-points, this state lies 7.9 meV per Cu below parallel spins. The list leaves out further states, from −6.6 up."]}}